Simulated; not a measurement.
{"formula": "Sc3ZrPd2", "space_group": "P4/mmm", "property": "relaxed structure and formation energy", "method": {"name": "r²SCAN", "program": "dft", "known_error": "On alloys and other crystals with few anions or none in our tests, it missed measured formation enthalpies by 0.05 eV per atom and volumes by 1.5% on average. Its competing phases and elements may have used any of our builds. Put on one zero, their energies agreed within 0.13 meV per atom in nine of ten, but about one magnetic run in fifty ended in another state."}, "notes": ["A learned potential took the relaxation's first steps, and DFT finished it. No distortion of lower symmetry was looked for, except any that an order of spins or orbitals brings, so the crystal may be unstable against one.", "The hull is built from a list of measured and predicted phases of these elements, in the same method. Most of those were relaxed by a learned potential and then loosely by DFT, which in a few left the potential's cell as it was.", "In our tests the cohesive energies of 22 transition metals missed by 0.4 eV per atom on average, and a compound carries its elements' errors in proportion.", "The states at the Fermi level are averaged over about 0.1 eV.", "A label such as Sc1 counts that element's sites, in the structure's order.", "The formation energy is relative to hcp Sc (ferromagnetic in r²SCAN, unlike the real metal; the moments lower that metal by about 40 meV per Sc atom), ω-Zr (lower in r²SCAN than its usual form) and fcc Pd (ferromagnetic in r²SCAN, unlike the real metal; the moments lower that metal by about 10 meV per Pd atom).", "Our list of phases has no other structure of this formula, so none was compared.", "This is the lowest state found from eight collinear starts."], "values": {"formation_energy_eV_per_atom": -0.586, "energy_above_hull_meV_per_atom": 48, "cohesive_energy_eV_per_atom": 4.91, "band_gap_eV": 0.0, "states_at_fermi_level_per_eV_per_atom": 0.93, "unenhanced_sommerfeld_coefficient_mJ_per_K2_per_mol_of_atoms": 2.2, "density_g_per_cm3": 6.15, "volume_Å3_per_atom": 19.77, "magnetic_order": "none", "dimensions_of_bonding": 3, "is_polar": false, "nearest_neighbours_Å": {"Sc–Pd": 2.83, "Sc–Zr": 3.19}, "neighbours": {"Sc1": "8 Pd at 2.83 Å and 6 Sc (2 at 3.23 and 4 at 3.32 Å)", "Sc2": "4 Pd at 2.87 Å, 4 Zr at 3.19 Å and 5 Sc (1 at 3.23 and 4 at 3.32 Å)", "Zr": "8 Sc at 3.19 Å and 4 Zr at 3.32 Å", "Pd": "8 Sc (4 at 2.83 and 4 at 2.87 Å) and 5 Pd (1 at 3.16 and 4 at 3.32 Å)"}, "shortest_distances_of_other_pairs_Å": {"Zr–Pd": 3.81}, "lowest_mixture_of_other_formulas": [{"formula": "Sc2Pd", "space_group": "Fd-3m", "share_of_atoms": 0.438, "formation_energy_eV_per_atom": -0.662, "structure_is_from": "the Materials Project"}, {"formula": "ScPd", "space_group": "Pm-3m", "share_of_atoms": 0.375, "formation_energy_eV_per_atom": -0.908, "structure_is_from": "the Materials Project"}, {"formula": "ScZr8", "space_group": "P6/mmm", "share_of_atoms": 0.188, "formation_energy_eV_per_atom": -0.02, "structure_is_by_analogy": true}], "energy_above_that_mixture_meV_per_atom": 48}, "structure": {"cell": {"a": 3.318, "c": 10.776}, "sites": [["Sc", "1a", 0, 0, 0], ["Sc", "2g", 0, 0, 0.2995], ["Zr", "1d", 0.5, 0.5, 0.5], ["Pd", "2h", 0.5, 0.5, 0.1467]], "relaxed_in": "r²SCAN", "before_relaxation": {"source": "a calculated one from the Alexandria database", "space_group": "P4/mmm", "cell": {"a": 3.302, "c": 10.932}, "sites": [["Sc", "1a", 0, 0, 0], ["Sc", "2g", 0, 0, 0.3038], ["Zr", "1d", 0.5, 0.5, 0.5], ["Pd", "2h", 0.5, 0.5, 0.1481]]}}, "run_times": {"relaxation_and_ground_state": ["The learned potential PET-MAD, first guess at the structure, which DFT may not use (6 atoms): 21 s on 4 vCPUs (AMD EPYC).", "r²SCAN single point, 12 runs: from 11 s (6 atoms, 256 k-points, light settings) to 87 s (12 atoms, 128 k-points, spin-polarised, light settings) on 4 vCPUs (Intel Xeon), summing to 6.5 min.", "r²SCAN single point, 2 runs (12 atoms, 384 k-points, spin-polarised): 32 to 52 s each on 16 vCPUs (Intel Xeon).", "r²SCAN relaxation, 2 runs (6 atoms, 324 k-points, spin-polarised, 6 steps): 16 to 19 s each on 16 vCPUs (Intel Xeon).", "r²SCAN single point with band energies (6 atoms, 392 k-points, bands at 198 k-points): 37 s on 4 vCPUs (Intel Xeon).", "Together these used 62 vCPU-minutes."]}}